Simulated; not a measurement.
{"material": "ZnO/Mg₀.₃₇₅Zn₀.₆₂₅O on ZnO(0001)", "family": "junctions of wurtzite nitrides and oxides", "design": {"substrate": "ZnO", "face": "0001", "first": "ZnO", "second": "Mg0.375Zn0.625O"}, "junction": "ZnO/Mg₀.₃₇₅Zn₀.₆₂₅O on ZnO(0001)", "substrate": "ZnO", "face": "0001", "method": "VASP. Each layer is strained to the substrate's lattice and relaxed in r²SCAN+rVV10. Its band edges are HSE06's, plus the shift that spin–orbit coupling gives the valence edge in r²SCAN. A superlattice of the two, relaxed in r²SCAN, lines them up. An alloy's conduction edge is the centre of its lowest unfolded valley.", "check_against_measurements": {"summary": "Against ten measured wurtzite junctions, all with GaN or ZnO as one side, changes in the barrier for holes were worse than predicting none. That comes from ScAlN on GaN, which missed a second-hand value (Jin et al., 2020, as quoted by Lonergan et al., 2026) by 0.79 eV. Our DFT code gives the same barrier within 0.01, and the cause is unchecked. Scandium was left out of these rules after that was seen. The other nine missed by 0.07 on average, where their measured barriers average only 0.11 and none is over 0.25, so they miss the bar too. Of four barriers for electrons, two came out at about half the measured value, and one at over twice it. Larger barriers are unchecked, and the gaps weren't scored.", "properties": {"barrier for electrons": {"bar": "missed, with only four measured junctions against the six needed, which were 0.18 eV off on barriers that average 0.33", "least_change_taken_as_resolved": "0.35 eV"}, "barrier for holes": {"bar": "missed, with an error in a change of 0.25 eV, or 0.09 without one junction with scandium, where predicting no change has 0.17 and the bar is half of that", "least_change_taken_as_resolved": "0.35 eV"}}, "failed": {"barrier for holes, counting one junction with scandium, which was then left out of the family": "an error in a change of 0.25 eV, against a bar of 0.09 and 0.17 for predicting no change"}}, "limits": "The atoms are at rest and the interfaces abrupt. Each layer is taken as coherent and uniform, whether or not it could be grown so. This method's gaps are mostly too small, by up to about 0.3 eV in cubic III–V compounds, 0.5 in cubic II–VI ones and 0.9 in ZnO, so it can close a narrow gap that is really open. On this polar face the layers' polarisation gives them fields. The barriers are the steps at the interfaces, without those. An alloy's small cell can split its top valence bands without any strain, which lifts its valence edge. The small cell also mixes the valleys, so the conduction edge can lie 0.3 eV above the cell's lowest level, and is then uncertain by about 0.1. The line-up is the mean over two cuts of the alloy's cell, of which the first is shown.", "definition": "A barrier is the step in energy that a carrier meets in passing from the first layer into the second, as the mean of the superlattice's two interfaces. For electrons it is the second layer's conduction edge less the first's, and for holes the first layer's valence edge less the second's.", "barriers_eV": {"HSE06": {"electrons": 0.509, "holes": 0.35}, "HSE06 with spin–orbit coupling": {"electrons": 0.509, "holes": 0.36}}, "alignment_as_calculated": "of type I, with both carriers in the first layer", "fields_along_0001_in_the_superlattices_layers_MV_per_cm": [-1.0, 1.5], "first_layer": {"material": "ZnO", "cell": "four atoms", "unstrained_a_by_Vegards_law_A": 3.228, "mean_strain_in_plane_percent": 0.0, "strain_along_growth_axis_percent": -0.02, "mean_tensile_stress_in_plane_GPa": -0.1, "mean_bond_lengths_A": {"Zn–O": 1.97}, "band_gap_eV": {"HSE06": 2.491, "HSE06 with spin–orbit coupling": 2.472}, "HSE06_valleys_above_conduction_edge_eV": {"Γ": [-0.0], "U": [4.82, 4.82, 4.82], "M": [5.35, 5.35, 5.35], "K": [6.86]}, "r2SCAN_splitting_of_top_two_valence_bands_eV": 0.036, "structure_before_relaxing": {"cell_A": [[3.228, 0.0, 0.0], [-1.614, 2.796, 0.0], [0.0, 0.0, 5.214]], "symbols": ["Zn", "O", "Zn", "O"], "positions_A": [[0.0, 1.864, 1.304], [0.0, 1.864, 3.259], [1.614, 0.932, 3.91], [1.614, 0.932, 0.652]]}, "structure_after_relaxing": {"cell_A": [[3.228, 0.0, 0.0], [-1.614, 2.796, 0.0], [0.0, 0.0, 5.213]], "symbols": ["Zn", "O", "Zn", "O"], "positions_A": [[0.0, 1.864, 1.293], [-0.0, 1.864, 3.268], [1.614, 0.932, 3.899], [1.614, 0.932, 0.662]]}}, "second_layer": {"material": "Mg0.375Zn0.625O", "cell": "one special quasirandom structure of 32 atoms", "unstrained_a_by_Vegards_law_A": 3.231, "mean_strain_in_plane_percent": -0.09, "strain_along_growth_axis_percent": -0.45, "mean_tensile_stress_in_plane_GPa": -1.0, "mean_bond_lengths_A": {"Mg–O": 1.957, "Zn–O": 1.972}, "band_gap_eV": {"HSE06": 3.35, "HSE06 with spin–orbit coupling": 3.341}, "HSE06_valleys_above_conduction_edge_eV": {"Γ": [0.0], "U": [4.44, 4.43, 4.43], "M": [5.12, 5.12, 5.11], "K": [5.94]}, "r2SCAN_splitting_of_top_two_valence_bands_by_strain_and_the_cells_low_symmetry_eV": 0.037, "structure_before_relaxing": {"cell_A": [[6.456, 0.0, 0.0], [-3.228, 5.591, 0.0], [0.0, 0.0, 10.422]], "symbols": ["Mg", "O", "Zn", "O", "Zn", "O", "Mg", "O", "Zn", "O", "Mg", "O", "Zn", "O", "Zn", "O", "Zn", "O", "Zn", "O", "Zn", "O", "Mg", "O", "Zn", "O", "Zn", "O", "Mg", "O", "Mg", "O"], "positions_A": [[0.0, 1.864, 1.303], [0.0, 1.864, 3.257], [1.614, 0.932, 3.908], [1.614, 0.932, 0.651], [0.0, 1.864, 6.514], [0.0, 1.864, 8.468], [1.614, 0.932, 9.119], [1.614, 0.932, 5.862], [-1.614, 4.659, 1.303], [-1.614, 4.659, 3.257], [0.0, 3.727, 3.908], [0.0, 3.727, 0.651], [-1.614, 4.659, 6.514], [-1.614, 4.659, 8.468], [0.0, 3.727, 9.119], [0.0, 3.727, 5.862], [3.228, 1.864, 1.303], [3.228, 1.864, 3.257], [4.842, 0.932, 3.908], [4.842, 0.932, 0.651], [3.228, 1.864, 6.514], [3.228, 1.864, 8.468], [4.842, 0.932, 9.119], [4.842, 0.932, 5.862], [1.614, 4.659, 1.303], [1.614, 4.659, 3.257], [3.228, 3.727, 3.908], [3.228, 3.727, 0.651], [1.614, 4.659, 6.514], [1.614, 4.659, 8.468], [3.228, 3.727, 9.119], [3.228, 3.727, 5.862]]}, "structure_after_relaxing": {"cell_A": [[6.456, 0.0, 0.0], [-3.228, 5.591, 0.0], [0.0, 0.0, 10.369]], "symbols": ["Mg", "O", "Zn", "O", "Zn", "O", "Mg", "O", "Zn", "O", "Mg", "O", "Zn", "O", "Zn", "O", "Zn", "O", "Zn", "O", "Zn", "O", "Mg", "O", "Zn", "O", "Zn", "O", "Mg", "O", "Mg", "O"], "positions_A": [[-0.0, 1.859, 1.273], [-0.001, 1.875, 3.236], [1.592, 0.927, 3.885], [1.6, 0.936, 0.635], [-0.007, 1.887, 6.487], [-0.001, 1.86, 8.468], [1.623, 0.932, 9.034], [1.607, 0.928, 5.867], [-1.624, 4.67, 1.278], [-1.612, 4.655, 3.258], [-0.004, 3.725, 3.863], [0.001, 3.725, 0.681], [-1.602, 4.637, 6.473], [-1.619, 4.659, 8.451], [0.014, 3.743, 9.061], [0.013, 3.732, 5.825], [3.223, 1.845, 1.281], [3.222, 1.852, 3.261], [4.857, 0.939, 3.881], [4.85, 0.937, 0.642], [3.234, 1.864, 6.471], [3.229, 1.864, 8.451], [4.833, 0.931, 9.043], [4.849, 0.925, 5.863], [1.619, 4.674, 1.29], [1.608, 4.658, 3.273], [3.232, 3.724, 3.872], [3.222, 3.72, 0.648], [1.612, 4.656, 6.459], [1.63, 4.667, 8.423], [3.227, 3.722, 9.046], [3.223, 3.728, 5.857]]}}, "superlattice_before_relaxing": {"cell_A": [[6.456, 0.0, 0.0], [-3.228, 5.591, 0.0], [0.0, 0.0, 31.193]], "symbols": ["Zn", "O", "Zn", "O", "Zn", "O", "Zn", "O", "Zn", "O", "Zn", "O", "Zn", "O", "Zn", "O", "Zn", "O", "Zn", "O", "Zn", "O", "Zn", "O", "Zn", "O", "Zn", "O", "Zn", "O", "Zn", "O", "Zn", "O", "Zn", "O", "Zn", "O", "Zn", "O", "Zn", "O", "Zn", "O", "Zn", "O", "Zn", "O", "Mg", "O", "Zn", "O", "Zn", "O", "Mg", "O", "Zn", "O", "Mg", "O", "Zn", "O", "Zn", "O", "Zn", "O", "Zn", "O", "Zn", "O", "Mg", "O", "Zn", "O", "Zn", "O", "Mg", "O", "Mg", "O", "Mg", "O", "Zn", "O", "Zn", "O", "Mg", "O", "Zn", "O", "Zn", "O", "Zn", "O", "Zn", "O"], "positions_A": [[0.0, 1.864, 1.293], [-0.0, 1.864, 3.268], [1.614, 0.932, 3.899], [1.614, 0.932, 0.662], [0.0, 1.864, 6.506], [-0.0, 1.864, 8.481], [1.614, 0.932, 9.112], [1.614, 0.932, 5.875], [0.0, 1.864, 11.719], [-0.0, 1.864, 13.694], [1.614, 0.932, 14.325], [1.614, 0.932, 11.088], [-1.614, 4.659, 1.293], [-1.614, 4.659, 3.268], [-0.0, 3.727, 3.899], [0.0, 3.727, 0.662], [-1.614, 4.659, 6.506], [-1.614, 4.659, 8.481], [-0.0, 3.727, 9.112], [0.0, 3.727, 5.875], [-1.614, 4.659, 11.719], [-1.614, 4.659, 13.694], [-0.0, 3.727, 14.325], [0.0, 3.727, 11.088], [3.228, 1.864, 1.293], [3.228, 1.864, 3.268], [4.842, 0.932, 3.899], [4.842, 0.932, 0.662], [3.228, 1.864, 6.506], [3.228, 1.864, 8.481], [4.842, 0.932, 9.112], [4.842, 0.932, 5.875], [3.228, 1.864, 11.719], [3.228, 1.864, 13.694], [4.842, 0.932, 14.325], [4.842, 0.932, 11.088], [1.614, 4.659, 1.293], [1.614, 4.659, 3.268], [3.228, 3.727, 3.899], [3.228, 3.727, 0.662], [1.614, 4.659, 6.506], [1.614, 4.659, 8.481], [3.228, 3.727, 9.112], [3.228, 3.727, 5.875], [1.614, 4.659, 11.719], [1.614, 4.659, 13.694], [3.228, 3.727, 14.325], [3.228, 3.727, 11.088], [-0.0, 1.859, 16.912], [-0.001, 1.875, 18.875], [1.592, 0.927, 19.524], [1.6, 0.936, 16.274], [-0.007, 1.887, 22.126], [-0.001, 1.86, 24.107], [1.623, 0.932, 24.673], [1.607, 0.928, 21.506], [-1.624, 4.67, 16.917], [-1.612, 4.655, 18.897], [-0.004, 3.725, 19.502], [0.001, 3.725, 16.32], [-1.602, 4.637, 22.112], [-1.619, 4.659, 24.09], [0.014, 3.743, 24.7], [0.013, 3.732, 21.464], [3.223, 1.845, 16.92], [3.222, 1.852, 18.9], [4.857, 0.939, 19.52], [4.85, 0.937, 16.281], [3.234, 1.864, 22.11], [3.229, 1.864, 24.09], [4.833, 0.931, 24.682], [4.849, 0.925, 21.502], [1.619, 4.674, 16.929], [1.608, 4.658, 18.912], [3.232, 3.724, 19.511], [3.222, 3.72, 16.287], [1.612, 4.656, 22.098], [1.63, 4.667, 24.062], [3.227, 3.722, 24.685], [3.223, 3.728, 21.495], [-0.0, 1.859, 27.281], [-0.001, 1.875, 29.244], [1.592, 0.927, 29.893], [1.6, 0.936, 26.643], [-1.624, 4.67, 27.286], [-1.612, 4.655, 29.266], [-0.004, 3.725, 29.871], [0.001, 3.725, 26.689], [3.223, 1.845, 27.289], [3.222, 1.852, 29.269], [4.857, 0.939, 29.889], [4.85, 0.937, 26.65], [1.619, 4.674, 27.298], [1.608, 4.658, 29.281], [3.232, 3.724, 29.88], [3.222, 3.72, 26.656]]}, "superlattice_after_relaxing": {"cell_A": [[6.456, 0.0, 0.0], [-3.228, 5.591, 0.0], [0.0, 0.0, 31.193]], "symbols": ["Zn", "O", "Zn", "O", "Zn", "O", "Zn", "O", "Zn", "O", "Zn", "O", "Zn", "O", "Zn", "O", "Zn", "O", "Zn", "O", "Zn", "O", "Zn", "O", "Zn", "O", "Zn", "O", "Zn", "O", "Zn", "O", "Zn", "O", "Zn", "O", "Zn", "O", "Zn", "O", "Zn", "O", "Zn", "O", "Zn", "O", "Zn", "O", "Mg", "O", "Zn", "O", "Zn", "O", "Mg", "O", "Zn", "O", "Mg", "O", "Zn", "O", "Zn", "O", "Zn", "O", "Zn", "O", "Zn", "O", "Mg", "O", "Zn", "O", "Zn", "O", "Mg", "O", "Mg", "O", "Mg", "O", "Zn", "O", "Zn", "O", "Mg", "O", "Zn", "O", "Zn", "O", "Zn", "O", "Zn", "O"], "positions_A": [[0.0, 1.881, 1.291], [-0.001, 1.869, 3.266], [1.613, 0.936, 3.892], [1.611, 0.94, 0.66], [-0.003, 1.865, 6.502], [-0.004, 1.862, 8.483], [1.609, 0.93, 9.117], [1.612, 0.933, 5.871], [-0.005, 1.86, 11.731], [-0.006, 1.859, 13.712], [1.614, 0.922, 14.33], [1.608, 0.928, 11.096], [-1.609, 4.663, 1.287], [-1.615, 4.663, 3.264], [-0.001, 3.733, 3.893], [0.0, 3.736, 0.64], [-1.617, 4.66, 6.502], [-1.618, 4.658, 8.483], [-0.004, 3.725, 9.116], [-0.003, 3.729, 5.872], [-1.619, 4.654, 11.725], [-1.619, 4.65, 13.702], [-0.005, 3.727, 14.337], [-0.005, 3.722, 11.095], [3.228, 1.871, 1.285], [3.227, 1.868, 3.262], [4.841, 0.936, 3.892], [4.845, 0.941, 0.661], [3.225, 1.865, 6.503], [3.224, 1.862, 8.484], [4.838, 0.93, 9.116], [4.839, 0.933, 5.871], [3.223, 1.859, 11.722], [3.223, 1.857, 13.697], [4.83, 0.922, 14.332], [4.839, 0.928, 11.095], [1.61, 4.664, 1.286], [1.613, 4.664, 3.263], [3.227, 3.732, 3.891], [3.229, 3.736, 0.659], [1.611, 4.66, 6.503], [1.61, 4.658, 8.483], [3.224, 3.726, 9.115], [3.225, 3.728, 5.871], [1.609, 4.654, 11.724], [1.608, 4.651, 13.701], [3.222, 3.719, 14.332], [3.223, 3.724, 11.093], [-0.005, 1.849, 16.918], [-0.003, 1.873, 18.876], [1.592, 0.925, 19.53], [1.598, 0.928, 16.304], [-0.004, 1.882, 22.13], [0.007, 1.853, 24.105], [1.634, 0.931, 24.672], [1.612, 0.927, 21.507], [-1.619, 4.657, 16.926], [-1.61, 4.65, 18.903], [-0.01, 3.717, 19.512], [-0.005, 3.706, 16.321], [-1.598, 4.637, 22.117], [-1.614, 4.659, 24.09], [0.023, 3.74, 24.695], [0.018, 3.73, 21.466], [3.222, 1.842, 16.929], [3.223, 1.851, 18.906], [4.856, 0.932, 19.528], [4.847, 0.928, 16.307], [3.24, 1.863, 22.116], [3.237, 1.863, 24.09], [4.838, 0.929, 24.679], [4.852, 0.917, 21.505], [1.606, 4.658, 16.933], [1.599, 4.649, 18.915], [3.229, 3.723, 19.522], [3.22, 3.715, 16.309], [1.612, 4.651, 22.104], [1.641, 4.667, 24.059], [3.234, 3.719, 24.682], [3.222, 3.73, 21.501], [0.006, 1.862, 27.278], [0.003, 1.894, 29.235], [1.599, 0.941, 29.876], [1.605, 0.944, 26.633], [-1.614, 4.677, 27.277], [-1.601, 4.664, 29.256], [0.004, 3.739, 29.872], [0.008, 3.723, 26.679], [3.231, 1.854, 27.277], [3.229, 1.868, 29.253], [4.86, 0.944, 29.875], [4.861, 0.946, 26.637], [1.625, 4.68, 27.283], [1.608, 4.666, 29.26], [3.231, 3.741, 29.869], [3.231, 3.728, 26.641]]}, "run_times": ["r²SCAN+rVV10 relaxation of a strained layer in VASP, 2 runs (4 to 32 atoms): 170 to 1,999 s each on 16 vCPUs (Intel Xeon).", "r²SCAN and HSE06 levels of a strained layer in VASP, 2 runs (4 to 32 atoms): 267 to 2,542 s each on 16 vCPUs (AMD EPYC, Intel Xeon).", "r²SCAN levels of a strained layer, without and with spin–orbit coupling, in VASP, 2 runs (4 to 32 atoms): 101 to 695 s each on 16 vCPUs (AMD EPYC).", "r²SCAN relaxation of the superlattice in VASP, 2 runs (96 atoms): 1,535 to 1,921 s each on 60 vCPUs (AMD EPYC)."]}